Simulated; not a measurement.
{"formula": "SmAg2In", "space_group": "Fm-3m", "property": "phonon spectrum", "method": {"name": "harmonic phonons by finite displacements in r²SCAN", "program": "Our DFT code for the forces and phonopy 4.13 for the interpolation, with our own scripts for the force constants and sums", "known_error": "In our tests on crystals that r²SCAN makes metals without moments, the entropy at 298 K was typically 2% from the measured one and at worst 13% too low (13 crystals), the highest optical frequency at Γ, without any longitudinal shift, typically 4% and at worst 14% (14), and the zone's boundary wasn't tested."}, "notes": ["The force constants are from frozen waves at 6 distinct wavevectors, on a superlattice that is at least 14 Å across. The softest waves were calculated again with more k-points.", "The electrons are smeared by 0.15 eV, which weakens any anomaly that comes from the Fermi surface.", "The sums over the modes are given whether or not the crystal survives to each temperature, and leave out anharmonicity, thermal expansion and the electrons' part.", "The sums also lack the part of the 4f electrons that are held in the core.", "The k-points can move a metal's low modes far: in our tests a denser mesh raised one by half in one metal, and made a large imaginary one real in another.", "An instability that the Fermi surface causes between the calculated wavevectors could be missed, as could a weak one to a uniform strain.", "The Debye temperature is that of a Debye spectrum with the same mean frequency, and can lie far from the usual one, which rests on the sound waves.", "The dispersion's lines are in the reciprocal axes of the conventional cell, and run from Γ up to the wave that doubles the primitive cell. A point with * is interpolated, which is least sure for the lowest branches, and can make a real mode imaginary.", "Our tests of these vibrations against measurement had no crystal with a partly filled 4f shell in the core.", "The remaining notes are on the crystal's structure and ground state.", "Sm is calculated as trivalent, with its 4f electrons held in the core, so their moment and levels are left out. Its PAW file is pslibrary's, regenerated with an added f projector that was set by agreement with VASP."], "values": {"has_imaginary_modes": false, "highest_frequency_cm-1": 146, "optical_frequencies_at_gamma_cm-1": [88, 88, 88, 104, 104, 104, 134, 134, 134], "frequencies_at_zone_boundary_cm-1": {"X": [20, 20, 83, 88, 89, 89, 91, 93, 93, 123, 146, 146], "L": [47, 47, 64, 69, 69, 76, 111, 113, 113, 132, 136, 136]}, "dispersion_cm-1": {"(ζ, 0, 0)": {"ζ = 0": [0, 0, 0, 88, 88, 88, 104, 104, 104, 134, 134, 134], "ζ = 1/4*": [23, 23, 39, 79, 79, 89, 104, 107, 107, 130, 136, 136], "ζ = 1/2": [36, 36, 68, 68, 69, 89, 99, 108, 108, 126, 141, 141], "ζ = 3/4*": [28, 28, 77, 77, 85, 86, 92, 102, 102, 124, 145, 145], "ζ = 1": [20, 20, 83, 88, 89, 89, 91, 93, 93, 123, 146, 146]}, "(ζ, ζ, 0)": {"ζ = 0": [0, 0, 0, 88, 88, 88, 104, 104, 104, 134, 134, 134], "ζ = 1/4*": [24, 32, 55, 74, 75, 89, 105, 107, 108, 132, 133, 137], "ζ = 1/2": [34, 48, 49, 76, 88, 89, 103, 103, 108, 132, 136, 137], "ζ = 3/4*": [29, 44, 67, 71, 85, 88, 93, 97, 112, 131, 140, 142], "ζ = 1": [20, 20, 83, 88, 89, 89, 91, 93, 93, 123, 146, 146]}, "(ζ, ζ, ζ)": {"ζ = 0": [0, 0, 0, 88, 88, 88, 104, 104, 104, 134, 134, 134], "ζ = 1/8*": [17, 17, 37, 79, 86, 86, 106, 106, 107, 134, 134, 134], "ζ = 1/4*": [32, 32, 59, 78, 79, 79, 104, 109, 109, 133, 135, 135], "ζ = 3/8*": [42, 42, 58, 72, 72, 88, 103, 112, 112, 132, 136, 136], "ζ = 1/2": [47, 47, 64, 69, 69, 76, 111, 113, 113, 132, 136, 136]}}, "density_of_states": {"bin_width_cm-1": 10, "percent_of_modes": [0, 0, 2, 8, 7, 6, 3, 10, 15, 6, 14, 5, 2, 18, 5]}, "mean_frequency_cm-1": 91, "mean_frequency_by_element_cm-1": {"Sm": 105, "Ag": 82, "In": 97}, "debye_temperature_of_the_mean_frequency_K": 176, "widest_gap_cm-1": 0, "zero_point_energy_meV_per_atom": 17.0, "vibrational_free_energy_meV_per_atom": {"50 K": 15, "100 K": 7, "200 K": -25, "298 K": -69, "600 K": -249, "1000 K": -547}, "vibrational_entropy_J_per_K_mol_atoms": {"50 K": 9.5, "100 K": 22.2, "200 K": 38.1, "298 K": 47.8, "600 K": 65.0, "1000 K": 77.8}, "isochoric_heat_capacity_J_per_K_mol_atoms": {"50 K": 14.5, "100 K": 21.3, "200 K": 24.0, "298 K": 24.5, "600 K": 24.8, "1000 K": 24.9}, "isochoric_specific_heat_at_298_K_J_per_g_K": 0.204, "mean_on_site_force_constant_N_per_m": {"Sm": 113, "Ag": 49, "In": 67}, "rms_displacement_along_one_axis_at_298_K_Å": {"Sm": 0.106, "Ag": 0.136, "In": 0.101}, "rms_displacement_along_one_axis_at_0_K_Å": {"Sm": 0.038, "Ag": 0.048, "In": 0.041}}, "structure": {"cell": {"a": 7.023}, "sites": [["Sm", "4a", 0, 0, 0], ["Ag", "8c", 0.25, 0.25, 0.25], ["In", "4b", 0.5, 0.5, 0.5]], "relaxed_in": "r²SCAN", "starting_structure": "a measured one from the Crystallography Open Database"}, "ground_state": {"method": "r²SCAN", "program": "our DFT code", "energy_above_hull_meV_per_atom": 0, "magnetic_order_without_4f_moments": "none"}, "notes_on_the_results": {"notes": ["The zone's boundary is listed only where a wave doubles the cell. The softest mode there has 68% of its kinetic energy on Ag and 27% on Sm, and moves the atoms mostly across the wavevector. Ag moves furthest.", "The spectrum has no gap wider than 6 cm⁻¹."]}, "run_times": {"this_property": ["Our DFT code, r²SCAN single point, 2 runs (4 atoms): 13 s (12×12×12 k-mesh) and 34 s (16×16×16 k-mesh) on 4 vCPUs (Intel Xeon).", "Our DFT code, r²SCAN single point, 13 runs: from 34 s (8 atoms, 864 k-points) to 4.0 min (16 atoms, 432 k-points) on 16 vCPUs, summing to 31 min.", "phonopy, phonon spectrum and thermal properties from given force constants (4 atoms): 1 s on 4 vCPUs (AMD EPYC).", "phonopy, phonon density of states from given force constants (4 atoms): 1 s on 4 vCPUs (AMD EPYC).", "phonopy, phonon dispersion from given force constants (4 atoms): 1 s on 4 vCPUs (AMD EPYC).", "Together these used 8.3 vCPU-hours."]}}